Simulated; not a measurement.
{"formula": "K3NaMg2Pb2", "space_group": "Pm", "property": "orbital make-up of the electronic states", "method": {"name": "r²SCAN, with Löwdin's projections of the states", "program": "our DFT code", "known_error": "In our tests on 61 crystals, our DFT code and VASP agreed within 0.05 eV on a centre and 1 point on a share nine times in ten, but another choice of orbitals often changes a share by 10 to 60% of itself, and typically moves a centre by 0.1 eV, or by 0.3 for an early metal's d and 0.7 for a metal's p."}, "notes": ["Our DFT code projects the states on free atoms' orbitals, made orthogonal by Löwdin's method, and our own script averages over energy, so counts and shares are approximate.", "A shell's centre is the mean energy of the middle 80% of its filled states, over all its element's atoms, and its marks are the means around their 10% and 90% points. Its count includes its share of the bonds, so a formally empty shell has one too.", "Energies are from the Fermi level, and states are counted down to −17 eV. A shell may have gaps between its marks, so its centre is a mean and needn't be a level. Weight in a distant band can pull a mark far out, and the centre too.", "Densities of states are of both spins, and are converged to about 5%, except beside narrow peaks and in dips. Those at the Fermi level are averaged over about 0.1 eV, so beside a steep edge they take in its tail.", "The empty d shell of K isn't projected on, though those of Ca, Sr and Ba are. So the other atoms' figures take in part of that weight, and can read up to about a fifth higher than they would beside one of those three.", "The rest of the states lies in shells that aren't named, such as most elements' outer s, or in no orbital, as between the atoms. Most metals' empty p shells aren't projected on, so their neighbours' counts and shares take in part of that weight.", "These states are calculated without spin–orbit coupling, which would split Pb 6p."], "caution": "The crystal's structure or ground state is in some doubt; see the notes after the results.", "values": {"filled_shells": {"K 3p": {"electrons_per_atom": 6.0, "centre_eV": -15.22, "lower_mark_eV": -15.3, "upper_mark_eV": -15.1}, "Pb 6s": {"electrons_per_atom": 1.8, "centre_eV": -8.11, "lower_mark_eV": -8.3, "upper_mark_eV": -6.0}, "Pb 6p": {"electrons_per_atom": 4.0, "centre_eV": -0.98, "lower_mark_eV": -2.6, "upper_mark_eV": -0.3}}, "states_at_the_fermi_level_per_eV_per_atom": 0.011, "mean_states_per_eV_per_atom_in_ranges_from_the_fermi_level": {"−1.5 to 0 eV": 0.64, "−0.3 to 0 eV": 0.27, "0 to 0.3 eV": 0.008, "0 to 1.5 eV": 0.3}, "shares_at_the_fermi_level_percent": {"Pb 6p": 86, "Pb 6s": 1, "the rest": 13}, "states_at_the_fermi_level_per_eV_per_atom_of_its_element": {"Pb 6s": 0.0, "Pb 6p": 0.037}}, "structure": {"cell": {"a": 6.948, "b": 6.396, "c": 6.987, "beta": 101.74}, "sites": [["K", "1a", 0, 0, 0], ["K", "1a", 0.3585, 0, 0.6695], ["K", "1b", 0.0767, 0.5, 0.3922], ["Na", "1b", 0.7023, 0.5, 0.7176], ["Mg", "2c", 0.5473, 0.25, 0.2043], ["Pb", "1a", 0.8104, 0, 0.4734], ["Pb", "1b", 0.2944, 0.5, 0.9268]], "relaxed_in": "r²SCAN", "starting_structure": "a calculated one from the Open Quantum Materials Database"}, "ground_state": {"method": "r²SCAN", "program": "our DFT code", "energy_above_hull_meV_per_atom": 31, "magnetic_order": "none"}, "notes_on_the_results": {"notes": ["Within 1.5 eV of the Fermi level the density of states, per eV and atom and averaged over about 0.1 eV, is highest (1.33) at −0.40 eV. It stays above half of that from −0.97 to −0.23 eV. Within 1.5 eV of the Fermi level it is lowest (0.005) at +0.10 eV.", "The remaining notes are on the crystal's structure and ground state.", "The ground state's bands, in r²SCAN, touch or overlap only slightly, and that functional can close a real gap."]}, "run_times": {"this_property": ["Our DFT code, r²SCAN single point with density of states (8 atoms, 150 k-points, 1,100-point k-mesh for the density of states): 92 s on 16 vCPUs (Intel Xeon)."]}}